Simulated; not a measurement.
{"material": "perovskite CaZrO₃, as a (001) film at +1% biaxial strain", "wanted": "its permittivity, soft modes and gap, as a capacitor's dielectric", "series": ["perovskite CaMO₃, as a (001) film at +1% biaxial strain: M changes", "perovskite AZrO₃, as a (001) film at +1% biaxial strain: A changes", "perovskite CaZrO₃, as a (001) film under biaxial strain: the strain changes"], "method": "Plane-wave PAW DFT in VASP 6.6.1 (a patched build, r10 and r13), at 0 K and without spin, in a neutral periodic cell, Ca₄Zr₄O₁₂. It has a cutoff of 600 eV, mostly the GW potentials, a correction for Pulay stress, and 16 k-points, moved a quarter of a step off Γ. The learned potential PET-MAD searched for distortions from 34 shaken starts, in 2 orientations, and PBEsol relaxed its lowest minimum. Each functional relaxed the atoms and the lattice itself, and went on downhill wherever a vibration at Γ was unstable, alone or with a strain, whose stiffness was taken from the learned potential. So only distortions with this cell's period were tried. The film is a bulk cell with no surfaces, which can stretch and shear out of its plane. Its strain is counted from the stress-free cell's lattice in the same functional, made cubic at its own volume, and is positive in tension. Force constants are by central differences: along all 57 directions in PBEsol, and along the soft and polar ones (11 in r²SCAN+rVV10 and 13 in the LDA) in the others, with PBEsol's between the rest. Optical permittivities and Born charges are by perturbation theory, which VASP doesn't have for meta-GGAs. So each permittivity that is labelled r²SCAN+rVV10 has that functional's structure and forces, but PBEsol's optical part and Born charges on that structure. For fields of 1 MV/cm, the atoms are relaxed at fixed strain under the field's forces on their zero-field Born charges, with the symmetry that the field leaves. Gaps are on a finer mesh through Γ. A hybrid's is for the r²SCAN+rVV10 structure, as PBEsol's gap there plus the hybrid's change from it on a coarse mesh. The dielectric-dependent hybrid is PBE0 with its share of exact exchange set to 1 over PBEsol's mean optical permittivity there. In PBEsol and the LDA the force constants and the relaxations in a field have a real-space grid twice as fine as the structure's, since the force on Zr is sensitive to it.", "definitions": "Permittivities are relative and at fixed strain, for one domain with classical ions at 0 K, and have no part from moving walls, hopping defects or carriers. a, b and c are the conventional axes of the ideal perovskite structure, as this cell deforms them. Where it shears them, values along a, b and c are along the three perpendicular directions that lie nearest to them. A mean is a third of the trace. A numerical range is for every force constant being 0.1 eV/Å² stiffer or softer, and a permittivity is given as over a value where a direction that carries a dipole is too flat to resolve. The permittivity between two fields is the change in electric displacement over the change in field, each applied to the relaxed cell. An axis's soft mode is the lowest transverse vibration that gives at least a tenth of the ions' permittivity along it, or else the one that gives most. Where several give about a tenth, a slight change in the forces can change which that is. Even with no strain, a film's plane can split equal vibrations, and so their share. A negative frequency is an imaginary one. A polar distortion is one that allows a polarisation which the ions on their ideal sites wouldn't, and may be only a dopant's off-centring. Shifts are from the nearest ideal sites, less the anions' mean shift. Their polarisation has no part from the electrons, and includes that of the atoms that move around a dopant or vacancy, which isn't ferroelectricity. Space groups hold within 0.012 Å, and coordinations are Hoppe's effective ones. A cell's framework is the bonds of the cations on Zr's sites, up to 1.3 times each one's mean length. The cell counts as its phase while it keeps most of the ideal framework's bonds, gains few others, and keeps roughly its shape, so it may be tilted, distorted, or rebuilt around a dopant.", "known_errors": ["Against measurements, where the first method is judged by marks that were set beforehand. In these checks alone, a cell with any polar distortion counts as having a 1/ε of 0, since none of the measured crystals is ferroelectric.", "1/ε of zirconates, hafnates, scandates and like perovskites at room temperature, in r²SCAN+rVV10, PBEsol and the LDA: 22 values are off by a mean 10%, 13% and 11%, or with signs −2.5%, −8% and −2.3% (mark 20%). That passes.", "1/ε between undoped oxides or their axes, in r²SCAN+rVV10, PBEsol and the LDA: 20 changes are off by 23%, 24% and 26% of their mean size (mark 50%); the sign is right in 20, 20 and 20 of 20 (mark 80%). That passes. Scored again afterwards, with each polar cell's own permittivity: 20 changes are off by 24%, 26% and 26% of their mean size; the sign is right in 20, 19 and 20 of 20.", "Anatase's soft mode under strain, with no measurement on strained rutile, in r²SCAN+rVV10, PBEsol and the LDA: 3 changes are off by 113%, 121% and 62% of their mean size (mark 50%); the sign is right in 3, 3 and 3 of 3 (mark 100%). That misses.", "The permittivity in a field has no check against measurements for such oxides.", "Undoped oxides' soft modes at room temperature, in r²SCAN+rVV10, PBEsol and the LDA: 11 values are off by a mean 17%, 27% and 15%, or with signs −14%, −27% and −9% (mark 15%). That misses.", "Lattice constants from rutile to RuO₂, IrO₂ and SnO₂, in r²SCAN+rVV10, PBEsol and the LDA: 6 changes are off by 10%, 17% and 16% of their mean size (mark 20%); the sign is right in 6, 6 and 6 of 6 (mark 100%). That passes.", "Undoped oxides' lattice constants at room temperature, in r²SCAN+rVV10, PBEsol and the LDA: 12 values are off by a mean 0.2%, 0.3% and 1.2%, or with signs −0.2%, −0.3% and −1.2% (mark 0.5%). That passes.", "Undoped oxides' optical permittivity, which for the first method is PBEsol's on its structure, in r²SCAN+rVV10, PBEsol and the LDA: 7 values are off by a mean 15%, 16% and 15%, or with signs 15%, 16% and 15% (mark 10%). That misses.", "Undoped oxides' gaps, mostly optical ones, in HSE06, the dielectric-dependent hybrid, r²SCAN+rVV10, PBEsol and the LDA: 18 values are off by a mean 8%, 6%, 29%, 42% and 40%, or with signs −2.6%, 3.0%, −29%, −42% and −40% (mark 10%); 11 changes are off by 38%, 20%, 38%, 48% and 43% of their mean size (mark 50%); the sign is right in 10, 11, 10, 9 and 10 of 11 (mark 80%). That passes.", "A ferroelectric cell's permittivity is that of one frozen domain. So a dopant or strain that makes it more polar can lower it here, and yet raise it at room temperature, by bringing the Curie point nearer. No such permittivity has a check against measurements.", "A finer k-mesh moved a soft mode's force constant by up to 0.1 eV/Å² in rutile, anatase and SrTiO₃, which is about 3% of a permittivity of 100, and 30% of one of 1,000. Equivalent axes can differ by as much. Four cases were repeated whole on finer meshes, which moved their gaps by under 1%.", "In the first 63 repeats in Quantum ESPRESSO, with other potentials, PBEsol's 1/ε differed by a median 3%. Soft crystals differed more: KTaO₃'s permittivity was about 330 here and 2,500 there, and BaO's 109 and 75.", "The learned potential slightly favours polar forms. Of the first 135 cells that were searched again from another seed, two ended lower, by 1 and 4 meV per formula unit. "], "static_permittivity_normal_to_the_film": {"r²SCAN+rVV10": 27.5, "PBEsol": 29.6, "LDA": 26.5}, "static_permittivity_along_a_b_c": {"r²SCAN+rVV10": [34.2, 65.2, 27.5], "PBEsol": [37.5, 77.5, 29.5], "LDA": [32.6, 68.2, 26.5]}, "mean_static_permittivity": {"r²SCAN+rVV10": 42.3, "PBEsol": 48.2, "LDA": 42.4}, "optical_permittivity_along_a_b_c": {"PBEsol on the r²SCAN+rVV10 structure": [4.71, 4.64, 4.7], "PBEsol": [4.71, 4.64, 4.7], "LDA": [4.71, 4.64, 4.7]}, "normal to the film": {"static_permittivity's_numerical_range": {"r²SCAN+rVV10": [27.0, 28.0], "PBEsol": [29.0, 30.2], "LDA": [26.1, 27.0]}, "permittivity_between_fields_of_±1_MV_per_cm": {"r²SCAN+rVV10": 27.7, "PBEsol": 29.5, "LDA": 26.6}, "polarisation_gained_in_each_field_uC_per_cm2": {"r²SCAN+rVV10": [2.36, 2.36], "PBEsol": [2.52, 2.52], "LDA": [2.26, 2.26]}, "energy_stored_in_each_field_J_per_cm3": {"r²SCAN+rVV10": [1.18, 1.18], "PBEsol": [1.25, 1.25], "LDA": [1.13, 1.13]}}, "soft_mode_along_a_b_c_per_cm": {"r²SCAN+rVV10": [122, 85, 177], "PBEsol": [116, 77, 168], "LDA": [120, 80, 173]}, "its_share_of_the_ions'_permittivity": {"r²SCAN+rVV10": [0.16, 0.64, 0.12], "PBEsol": [0.22, 0.69, 0.13], "LDA": [0.18, 0.67, 0.14]}, "the_cell's_lowest_and_highest_optical_vibration_per_cm": {"PBEsol": [77, 751]}, "gap_eV": {"r²SCAN+rVV10": 4.57, "PBEsol": 4.01, "LDA": 4.04, "HSE06": 5.66, "dielectric-dependent hybrid": 6.08}, "dielectric-dependent_hybrid's_share_of_exact_exchange": 0.214, "space_group": {"r²SCAN+rVV10": "P2_1/m", "PBEsol": "P2_1/m", "LDA": "P2_1/m"}, "a_b_c_A": {"r²SCAN+rVV10": [4.039, 4.039, 3.977], "PBEsol": [4.031, 4.031, 3.969], "LDA": [3.994, 3.994, 3.932]}, "angles_deg": {"r²SCAN+rVV10": [90.0, 92.0, 90.0], "PBEsol": [90.0, 92.0, 90.0], "LDA": [90.0, 92.1, 90.0]}, "volume_per_formula_unit_A3": {"r²SCAN+rVV10": 64.86, "PBEsol": 64.44, "LDA": 62.68}, "mean_polar_shift_of_Zr_along_a_b_c_A": {"r²SCAN+rVV10": [0.0, 0.0, 0.0], "PBEsol": [0.0, 0.0, 0.0], "LDA": [0.0, 0.0, 0.0]}, "mean_angle_at_the_anions_that_join_octahedra_deg": {"r²SCAN+rVV10": 145.3, "PBEsol": 145.3, "LDA": 144.4}, "as_a_film": {"normal_along_a_b_c": [0.02, 0.0, 1.0], "mean_stress_in_the_plane_GPa": {"r²SCAN+rVV10": 3.3, "PBEsol": 3.1, "LDA": 3.3}, "energy_over_the_stress-free_cell_meV_per_formula_unit": {"r²SCAN+rVV10": 13.3, "PBEsol": 12.8, "LDA": 13.4}}, "what_explains_them_in_r²SCAN+rVV10": {"by_element": {"Ca": {"mean_bond_A": 2.452, "shortest_bond_A": 2.33, "coordination": 6.3, "largest_shift_A": 0.31, "mean_PBEsol_born_charge_along_a_b_c_e": [2.45, 2.35, 2.44]}, "Zr": {"mean_bond_A": 2.105, "shortest_bond_A": 2.084, "coordination": 6.0, "largest_shift_A": 0.0, "mean_PBEsol_born_charge_along_a_b_c_e": [5.82, 5.73, 5.89]}, "O": {"largest_shift_A": 0.64, "mean_PBEsol_born_charge_along_a_b_c_e": [-2.76, -2.69, -2.78]}}, "framework's_bonds": {"ideal": 24, "lost": 0, "new": 0}, "valence_edge": {"over_the_mean_potential_at_the_oxygen_cores_eV": 121.4, "elements'_shares": {"O": 0.96}}, "conduction_edge": {"over_the_mean_potential_at_the_oxygen_cores_eV": 125.97, "elements'_shares": {"Zr": 0.86, "O": 0.08, "Ca": 0.06}}}, "changes": {"from": "perovskite CaZrO₃, as a (001) film at 0% biaxial strain", "1000 over the static permittivity normal to the film": {"r²SCAN+rVV10": 2.2, "PBEsol": 2.0, "LDA": 2.3, "methods_agree_on_the_sign": "yes"}, "1000 over the mean static permittivity": {"r²SCAN+rVV10": -4.0, "PBEsol": -4.0, "LDA": -3.9, "methods_agree_on_the_sign": "yes"}, "the permittivity between fields of ±1 MV/cm normal to the film": {"r²SCAN+rVV10": -1.6, "PBEsol": -2.1, "LDA": -1.6, "methods_agree_on_the_sign": "yes"}, "the gap, in eV": {"r²SCAN+rVV10": -0.01, "PBEsol": -0.01, "LDA": 0.0, "HSE06": -0.02, "dielectric-dependent hybrid": -0.01, "methods_agree_on_the_sign": "too close to tell"}}, "r²SCAN+rVV10_structure": {"cell_A": [[3.901, 0.0, 3.975], [-4.178, 0.0, 3.975], [0.0, -8.079, 0.0]], "fractional_positions": {"Ca": "0.9843 0.9484 0.5000; 0.0157 0.0516 0.0000; 0.5121 0.4487 0.5000; 0.4879 0.5513 0.0000", "Zr": "0.0000 0.5000 0.7500; 0.0000 0.5000 0.2500; 0.5000 0.0000 0.7500; 0.5000 0.0000 0.2500", "O": "0.1063 0.5430 0.5000; 0.8937 0.4570 0.0000; 0.3030 0.3003 0.8058; 0.3933 0.0394 0.5000; 0.3030 0.3003 0.1942; 0.6067 0.9606 0.0000; 0.1965 0.8006 0.8086; 0.1965 0.8006 0.1914; 0.8035 0.1994 0.6914; 0.6970 0.6997 0.6942; 0.8035 0.1994 0.3086; 0.6970 0.6997 0.3058"}}, "run_times": ["a search with the learned potential PET-MAD, 2 runs (20 atoms): 64 to 95 s each on 16 vCPUs (AMD EPYC).", "PBEsol relaxation in VASP, 4 runs (20 atoms): 86 to 214 s each on 16 vCPUs (AMD EPYC, Intel Xeon).", "PBEsol forces on displaced atoms in VASP, 8 runs (20 atoms): 526 to 1,256 s each on 16 vCPUs (AMD EPYC, Intel Xeon).", "r²SCAN+rVV10 relaxation in VASP, 2 runs (20 atoms): 686 to 752 s each on 16 vCPUs (AMD EPYC).", "PBEsol permittivity and Born charges by perturbation theory in VASP, 3 runs (20 atoms): 546 to 764 s each on 16 vCPUs (AMD EPYC).", "r²SCAN+rVV10 forces on displaced atoms in VASP, 5 runs (20 atoms): 585 to 871 s each on 16 vCPUs (AMD EPYC).", "r²SCAN+rVV10 relaxation under constant forces in VASP (20 atoms): 966 s on 16 vCPUs (AMD EPYC).", "r²SCAN+rVV10 levels on a fine mesh in VASP (20 atoms): 314 s on 16 vCPUs (AMD EPYC).", "PBEsol relaxation under constant forces in VASP (20 atoms): 214 s on 16 vCPUs (AMD EPYC).", "PBEsol levels on a fine mesh in VASP, 3 runs (20 atoms): 126 to 140 s each on 16 vCPUs (AMD EPYC).", "LDA relaxation in VASP, 2 runs (20 atoms): 154 to 204 s each on 16 vCPUs (AMD EPYC).", "LDA forces on displaced atoms in VASP, 4 runs (20 atoms): 235 to 981 s each on 16 vCPUs (AMD EPYC).", "LDA permittivity and Born charges by perturbation theory in VASP (20 atoms): 481 s on 16 vCPUs (AMD EPYC).", "LDA relaxation under constant forces in VASP (20 atoms): 187 s on 16 vCPUs (AMD EPYC).", "LDA levels on a fine mesh in VASP (20 atoms): 160 s on 16 vCPUs (AMD EPYC).", "HSE06 single point in VASP, 2 runs (20 atoms): 498 s each on 32 vCPUs (AMD EPYC).", "dielectric-dependent hybrid single point in VASP (20 atoms): 450 s on 32 vCPUs (AMD EPYC)."]}